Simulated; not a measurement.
{"material": "HfO2 with Se on 6.25% of the anion sites, stress-free", "series": ["Fluorite oxides with 4 Se on anion sites, in a cell of 32 formula units, stress-free: the host changes", "HfO2 with n Se on anion sites, in a cell of 32 formula units, stress-free: the number n changes"], "method": "Plane-wave PAW DFT in our DFT code, with static nuclei, in a neutral periodic cell of 32 formula units, Hf32O60Se4. Structures were searched with the learned potential PET-MAD, which also proposed the steps, and relaxed on r²SCAN+rVV10's forces at the k-point (¼, ¼, ¼). Values in r²SCAN, PBEsol and LDA are each relaxed again in that functional, on its own lattice, and HSE06's are single points on the r²SCAN+rVV10 structures. Energies, gaps and charges are taken on four k-points that include Γ, after a search for lower electronic states, which also tries spin in the main method, and in the others if the gap is narrow. A gap is between the last filled and the first empty level there, a defect's included. The smooth cutoff is centred at 570 eV, or 510 eV in HSE06. The cell's edges are free and its angles held. The polar phase's long axis is a, its polar and spacer layers alternate along b, and its polar axis is c. Space groups are those of the pure oxides. The starting state was tested for a plateau by relaxing its atoms further, towards 0.001 eV/Å, and then its cell if they moved, and any fall of over 0.5 meV per formula unit was kept. The reversed states and any minimum on a route weren't tested so. Coordinations are Hoppe's effective ones, with their weighted bond lengths. The dopants' and vacancies' sites aren't searched again in the reversed state, so it can differ in energy. Uniform reversal is a climbing elastic band on which the rows of anions along c are held in step, as is the ions' net shift along a and b. The atoms are otherwise free. A barrier is its top over the starting state. That top wasn't tested for a second unstable direction, so a lower way may lie beside it. The polarisation is half the charge that a reversal moves along c, by Berry phases. Those phases, and the images' and the reversed state's energies, are at (¼, ¼, ¼). The steepest slope is the field along c at which the band's own path would run downhill throughout. Nothing is relaxed in a field, so it only estimates the intrinsic coercive field. Real films switch by nuclei and moving walls, at lower fields. The free path holds no atoms, and its barrier depends on the cell's size. It was searched with PET-MAD, on which its way between the saddles rests. The other methods have only the saddle that is highest in the main one.", "known_errors": ["The checks against measurements give mean differences, for r²SCAN+rVV10 unless another method is named. Our marks were set beforehand. A value's is in brackets, and changes between compositions or stresses have to be within 50% of their size, with 80% going the right way.", "The polarisation by the tetragonal route, against spontaneous ones inferred from Y-doped HfO2 films: 12% off on 3 values (mark 20%). This met our marks.", "That polarisation, against √3 times the remanent one of (111) HfO2 films with Ce, Y or Zr: 2.1 times as large on 5 values (mark 20%); the changes are 46% off; 2 of 2 go the right way. This missed our marks. A remanent value counts only the part of a film that is polar and switches.", "The steepest slope of a uniform reversal's energy against its polarisation, on the route where it's least, against the coercive fields along c of (111) HfO2 films with Ce, Y or Zr: 7.7 times as large on 5 values (mark 50%). This missed our marks. Films switch by nuclei and moving walls.", "Barriers have no measured values. Other dopants weren't checked, nor the effects of vacancies or strain.", "VASP's r²SCAN+rVV10 differs by 4% on 22 barriers (of 74 meV per formula unit on average).", "In undoped crystals, on 24 barriers (of 106 meV per formula unit on average), the differences from the RPA are 5% for r²SCAN+rVV10, 7% for r²SCAN, 5% for PBEsol, 9% for LDA and 12% for HSE06.", "The free path is searched twice, the second time harder, and the lower sound one is kept. ", "Our DFT code warns that the Berry phases' mesh is coarse, but 2×2×4 k-points changed 15 polarisations by 0.3% at most.", "Another quasi-random arrangement of the dopants changed 48 uniform barriers by 11% on average, and 37 meV per formula unit at most."], "doubts": ["Some of these results are doubtful; see the notes after them."], "starting_state": {"r²SCAN+rVV10": {"a_b_c_A": [5.297, 5.121, 5.108], "volume_per_cation_site_A3": 34.64, "by_element": {"Hf": {"coordination": 6.4, "bond_A": 2.142, "bader_charge_e": 2.68}, "O": {"coordination": 3.4, "bond_A": 2.138, "bader_charge_e": -1.36}, "Se": {"coordination": 3.9, "bond_A": 2.656, "bader_charge_e": -1.06}}, "mean_anion_shifts_from_fluorite_A": {"tetragonal_along_a": 0.36, "polar_along_c": 0.372, "antipolar_along_c": 0.392}}, "gap_eV": {"r²SCAN+rVV10": 2.65, "HSE06": 3.39}}, "uniform_reversal": {"by the tetragonal structure": {"motion": "The threefold oxygens go back through their fluorite sites, and the same layers end polar.", "barrier_meV_per_formula_unit": {"r²SCAN+rVV10": 135.2, "r²SCAN": 108.1, "PBEsol": 121.0, "HSE06": 99.5}, "polarisation_uC_per_cm2": {"r²SCAN+rVV10": 67.1, "r²SCAN": 65.4, "PBEsol": 67.4}, "reversed_state's_energy_meV_per_formula_unit": {"r²SCAN+rVV10": 0.0, "r²SCAN": 0.0, "PBEsol": 0.0}, "no_field": "In r²SCAN+rVV10, r²SCAN and PBEsol the band takes another way, or is too irregular for one.", "r²SCAN+rVV10": {"tetragonal_minimum": "none, so the band may pass by other structures", "anions'_mean_travel_against_the_cations_A": 0.745, "effective_charge_of_an_anion_over_that_travel_e": -1.95, "images": {"charge_switched_uC_per_cm2": [0.0, 11.0, 23.4, 35.8, 43.9, 51.1, 64.6, 64.5, 65.2, 66.8, 67.6, 68.8, 72.1, 72.0, 70.4, 66.5, 66.4, 66.7, 69.1, 70.0, 69.8, 75.8, 84.8, 97.5, 110.1, 122.8, 134.3], "energy_meV_per_formula_unit": [0.0, 21.8, 67.9, 106.4, 117.4, 119.3, 113.1, 125.5, 133.0, 127.9, 128.7, 133.4, 133.1, 133.9, 135.3, 129.5, 122.5, 127.5, 133.0, 125.3, 116.1, 116.6, 119.5, 108.4, 70.7, 22.7, 0.0], "largest_force_left_eV_per_A": 0.2}}, "top": {"r²SCAN+rVV10": {"a_b_c_A": [5.384, 5.26, 5.154], "volume_per_cation_site_A3": 36.49, "by_element": {"Hf": {"coordination": 5.6, "bond_A": 2.105, "bader_charge_e": 2.68}, "O": {"coordination": 2.9, "bond_A": 2.103, "bader_charge_e": -1.36}, "Se": {"coordination": 3.8, "bond_A": 2.62, "bader_charge_e": -1.07}}, "mean_anion_shifts_from_fluorite_A": {"tetragonal_along_a": 0.412, "polar_along_c": -0.019, "antipolar_along_c": -0.043}}, "gap_eV": {"r²SCAN+rVV10": 2.59, "HSE06": 3.35}}}, "with the layers changing roles": {"motion": "The spacer layers turn polar as the polar ones turn into spacers. Halfway is the Pbcn structure, or the tetragonal one where the antipolar shift vanishes.", "no_band_to_a_reversed_state": "In r²SCAN+rVV10 the reversed state relaxed to a structure nearer to the Pbcn phase. It ended 0.29 Å rms from the pure Pbcn phase, with 3 atoms over 0.7 Å from its sites, and 11% of the way to the polar phase."}, "across the cation planes": {"motion": "The threefold oxygens go on through a plane of cations, by the Pbcm structure. That moves charge the opposite way to the other two routes.", "barrier_meV_per_formula_unit": {"r²SCAN+rVV10": 80.3, "r²SCAN": 80.6, "PBEsol": 76.1, "HSE06": 94.2}, "polarisation_uC_per_cm2": {"r²SCAN+rVV10": 50.4, "r²SCAN": 51.5, "PBEsol": 50.2}, "steepest_slope_as_a_field_there_and_back_MV_per_cm": {"r²SCAN+rVV10": [9.3, 9.0], "r²SCAN": [11.0, 11.2], "PBEsol": [10.1, 10.3]}, "reversed_state's_energy_meV_per_formula_unit": {"r²SCAN+rVV10": 0.1, "r²SCAN": 0.1, "PBEsol": -0.1}, "r²SCAN+rVV10": {"anions'_mean_travel_against_the_cations_A": 0.525, "effective_charge_of_an_anion_over_that_travel_e": -2.07, "images": {"charge_switched_uC_per_cm2": [0.0, 6.4, 15.3, 26.5, 38.8, 50.7, 63.6, 76.2, 87.2, 96.1, 100.7], "energy_meV_per_formula_unit": [0.0, 6.5, 22.4, 43.7, 67.8, 80.3, 66.9, 42.8, 22.2, 6.5, 0.1], "largest_force_left_eV_per_A": 0.08}}, "top": {"r²SCAN+rVV10": {"a_b_c_A": [5.335, 5.076, 5.071], "volume_per_cation_site_A3": 34.33, "by_element": {"Hf": {"coordination": 5.9, "bond_A": 2.127, "bader_charge_e": 2.68}, "O": {"coordination": 3.1, "bond_A": 2.118, "bader_charge_e": -1.36}, "Se": {"coordination": 4.3, "bond_A": 2.687, "bader_charge_e": -1.08}}, "mean_anion_shifts_from_fluorite_A": {"tetragonal_along_a": 0.377, "polar_along_c": 0.632, "antipolar_along_c": 0.633}}, "gap_eV": {"r²SCAN+rVV10": 2.48, "HSE06": 3.19}}}}, "easiest_uniform_route": {"r²SCAN+rVV10": "across the cation planes", "r²SCAN": "across the cation planes", "PBEsol": "across the cation planes", "HSE06": "across the cation planes"}, "lowest_free_path_found": {"search": "PET-MAD relaxed 8 paths, towards 2 reversed states. The one that was kept, by its r²SCAN+rVV10 top, began as the route across the cation planes, taken by single rows of oxygen. It has 6 high summits in PET-MAD, of which r²SCAN+rVV10 refined 3.", "barrier_meV_per_formula_unit": {"r²SCAN+rVV10": 5.1, "r²SCAN": 5.8, "PBEsol": 5.4, "HSE06": 7.6}, "PET-MAD": {"deepest_well_on_the_way_under_both_polar_states_meV_per_formula_unit": 60}, "r²SCAN+rVV10": {"barrier_eV_per_cell": 0.16, "barrier_over_the_lowest_uniform_one": 0.06, "rows_of_oxygen_at_the_top": {"under a fifth of the way": 5, "on their way": 3, "over four fifths of the way": 0}}, "top": {"r²SCAN+rVV10": {"a_b_c_A": [5.291, 5.123, 5.103], "volume_per_cation_site_A3": 34.58, "by_element": {"Hf": {"coordination": 6.2, "bond_A": 2.137, "bader_charge_e": 2.68}, "O": {"coordination": 3.3, "bond_A": 2.133, "bader_charge_e": -1.36}, "Se": {"coordination": 4.3, "bond_A": 2.685, "bader_charge_e": -1.09}}, "mean_anion_shifts_from_fluorite_A": {"tetragonal_along_a": 0.374, "polar_along_c": 0.45, "antipolar_along_c": 0.466}}, "gap_eV": {"r²SCAN+rVV10": 2.68, "HSE06": 3.42}}}, "changes": {"from": "HfO2, stress-free", "the barrier to uniform reversal by the tetragonal structure, in meV per formula unit": {"r²SCAN+rVV10": 49.6, "r²SCAN": 23.5, "PBEsol": 41.2, "HSE06": 19.3, "methods_agree_on_the_sign": "yes among these, but the polar phase isn't kept in LDA"}, "the barrier to uniform reversal across the cation planes, in meV per formula unit": {"r²SCAN+rVV10": -87.4, "r²SCAN": -101.4, "PBEsol": -94.4, "HSE06": -105.9, "methods_agree_on_the_sign": "yes among these, but the polar phase isn't kept in LDA"}, "the barrier on the lowest free path found, in meV per formula unit": {"r²SCAN+rVV10": -55.8, "r²SCAN": -59.6, "PBEsol": -54.6, "methods_agree_on_the_sign": "yes among these, but the polar phase isn't kept in LDA"}, "the polarisation that reverses by the tetragonal structure, in μC/cm²": {"r²SCAN+rVV10": 13.2, "r²SCAN": 13.2, "PBEsol": 13.0, "methods_agree_on_the_sign": "yes among these, but the polar phase isn't kept in LDA"}, "the polarisation that reverses across the cation planes, in μC/cm²": {"r²SCAN+rVV10": -17.8, "r²SCAN": -17.8, "PBEsol": -17.5, "methods_agree_on_the_sign": "yes among these, but the polar phase isn't kept in LDA"}}, "r²SCAN+rVV10_structure_at_the_top_across_the_cation_planes": {"cell_A": [[10.67, 0.0, 0.0], [0.0, 10.152, 0.0], [0.0, 0.0, 10.142]], "fractional_positions": {"Hf": "0.0139 0.0081 0.9903; 0.9866 0.0128 0.4660; 0.9783 0.2424 0.2199; 0.9840 0.2389 0.7382; 0.0167 0.5012 0.9997; 0.0019 0.5115 0.4663; 0.9766 0.7481 0.2312; 0.9770 0.6920 0.7392; 0.2303 0.0052 0.2152; 0.2423 0.0699 0.7168; 0.2692 0.2398 0.9853; 0.2588 0.2487 0.4442; 0.2280 0.5080 0.2294; 0.2382 0.4989 0.7702; 0.2667 0.7429 0.9997; 0.2550 0.6776 0.4975; 0.5203 0.9996 0.9836; 0.5200 0.0552 0.4772; 0.4805 0.2462 0.2158; 0.4953 0.2360 0.7488; 0.5189 0.5053 0.9959; 0.5131 0.5079 0.4775; 0.4833 0.7396 0.2248; 0.5100 0.7335 0.7505; 0.7296 0.0097 0.2216; 0.7437 0.0037 0.7347; 0.7643 0.2368 0.9850; 0.7656 0.2439 0.4696; 0.7334 0.5111 0.2302; 0.7315 0.5031 0.7476; 0.7680 0.7394 0.9930; 0.7529 0.7419 0.4825", "O": "0.1221 0.1519 0.1014; 0.1126 0.1547 0.3460; 0.1320 0.1948 0.6009; 0.1281 0.1548 0.8596; 0.0502 0.4264 0.2051; 0.1853 0.4306 0.4331; 0.0593 0.4149 0.7666; 0.2003 0.4271 0.9890; 0.1239 0.6502 0.1152; 0.1138 0.6506 0.3576; 0.1132 0.6080 0.6151; 0.1188 0.6398 0.8722; 0.0474 0.9305 0.2294; 0.1869 0.9235 0.0116; 0.3741 0.0973 0.0993; 0.3796 0.1069 0.3424; 0.3846 0.1398 0.5994; 0.3844 0.0962 0.8565; 0.2978 0.3203 0.2266; 0.4393 0.3317 0.4476; 0.3128 0.3169 0.7823; 0.4480 0.3207 0.0102; 0.3759 0.5958 0.1131; 0.3703 0.5921 0.3549; 0.3659 0.5525 0.6135; 0.3856 0.5919 0.8682; 0.3114 0.8243 0.2037; 0.4509 0.8164 0.9851; 0.6253 0.1478 0.1025; 0.6254 0.1557 0.3463; 0.6278 0.1594 0.6086; 0.6315 0.1445 0.8574; 0.5572 0.4278 0.2158; 0.6835 0.4166 0.4801; 0.5592 0.4160 0.7596; 0.6969 0.4209 0.9828; 0.6271 0.6495 0.1107; 0.6270 0.6388 0.3567; 0.6287 0.6289 0.6185; 0.6335 0.6424 0.8715; 0.5575 0.9219 0.1976; 0.6973 0.9366 0.4843; 0.5691 0.9193 0.7557; 0.7026 0.9238 0.9782; 0.8713 0.0977 0.1060; 0.8640 0.1048 0.3456; 0.8696 0.1189 0.5990; 0.8715 0.1081 0.8603; 0.8009 0.3266 0.2308; 0.9385 0.3312 0.4551; 0.8145 0.3306 0.7368; 0.9414 0.3191 0.9994; 0.8730 0.5995 0.1126; 0.8663 0.6029 0.3575; 0.8699 0.5884 0.6069; 0.8731 0.5899 0.8697; 0.7955 0.8250 0.2324; 0.9283 0.8270 0.4574; 0.8024 0.8092 0.7383; 0.9417 0.8247 0.0153", "Se": "0.2100 0.9282 0.4711; 0.0314 0.9349 0.7255; 0.4669 0.8121 0.4896; 0.2877 0.8191 0.7440"}}, "notes_on_the_results": {"doubts": ["In LDA, the polar phase distorted past our own limits for counting it as that phase, or changed its variant. It ended 0.31 Å rms from the pure polar phase, with 6 atoms over 0.7 Å from its sites, and 19% of the way to the antipolar phase.", "In PET-MAD the free path passes through a structure 60 meV per formula unit below both polar states. The barrier that is given counts from the start, and the climb out of that structure is larger."]}, "run_times": ["tighter r²SCAN+rVV10 relaxations of the phases in our DFT code, 4 runs (96 atoms): 76 to 216 s each on 8 vCPUs (AMD EPYC, Intel Xeon).", "one route's r²SCAN+rVV10 relaxations and elastic bands in our DFT code, with starts and steps from PET-MAD, 3 runs (96 atoms): 760 to 11,402 s each on 8 vCPUs (AMD EPYC, Intel Xeon).", "a search for paths with PET-MAD, and its r²SCAN+rVV10 saddles in our DFT code, 2 runs (96 atoms): 1,173 to 1,553 s each on 16 vCPUs (AMD EPYC, Intel Xeon).", "r²SCAN+rVV10 single points in our DFT code, with a search for lower electronic states and Bader charges (96 atoms): 3,342 s on 8 vCPUs (Intel Xeon).", "the phases, bands and saddle relaxed again in r²SCAN, in our DFT code, with steps from PET-MAD (96 atoms): 4,541 s on 8 vCPUs (Intel Xeon).", "tighter r²SCAN relaxations of the phases in our DFT code (96 atoms): 257 s on 8 vCPUs (AMD EPYC).", "r²SCAN single points in our DFT code, with a search for lower electronic states (96 atoms): 1,201 s on 8 vCPUs (Intel Xeon).", "the phases, bands and saddle relaxed again in PBEsol, in our DFT code, with steps from PET-MAD (96 atoms): 4,047 s on 8 vCPUs (AMD EPYC).", "tighter PBEsol relaxations of the phases in our DFT code (96 atoms): 202 s on 8 vCPUs (AMD EPYC).", "PBEsol single points in our DFT code, with a search for lower electronic states (96 atoms): 198 s on 8 vCPUs (AMD EPYC 9755).", "the phases, bands and saddle relaxed again in LDA, in our DFT code, with steps from PET-MAD (96 atoms): 301 s on 8 vCPUs (AMD EPYC).", "tighter LDA relaxations of the phases in our DFT code (96 atoms): 181 s on 8 vCPUs (Intel Xeon).", "LDA single points in our DFT code, with a search for lower electronic states (96 atoms): 99 s on 8 vCPUs (Intel Xeon).", "HSE06 single points in our DFT code, with a search for lower electronic states (96 atoms): 70 s on one H100.", "r²SCAN+rVV10 single points in our DFT code, with a search for lower electronic states and Berry phases (96 atoms): 3,465 s on 8 vCPUs (Intel Xeon).", "r²SCAN single points in our DFT code, with a search for lower electronic states and Berry phases (96 atoms): 2,186 s on 8 vCPUs (AMD EPYC).", "PBEsol single points in our DFT code, with a search for lower electronic states and Berry phases (96 atoms): 660 s on 8 vCPUs (AMD EPYC)."]}